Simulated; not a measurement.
{"material": "amorphous SiO₂/largely crystalline HfO₂ with an oxide layer of 50% Bi and 50% Rb", "family": "dipole layers between amorphous silica and largely crystalline hafnia", "design": {"dopant": "Rb", "codopant": "Bi", "share": 50}, "added_cations_1e14_per_cm2": {"Bi": 3.63, "Rb": 3.63}, "method": "Learned potentials made this structure. NEP89 quenched the two films, and PET-MAD relaxed them, and then, with every mass set to 25 u, melted the middle of the stack at 5000 K, held it at 3200 K for 4.5 ps, cooled it to 1400 K in 9 ps and then to 100 K, and relaxed it. r²SCAN at 500 eV (PAW, Γ point, dipole correction) then relaxed it for up to 12 steps, towards 0.12 eV/Å. Atoms tagged 0 stayed where the potentials put them, and those tagged 2 moved as one body. The undoped stacks' and crystalline oxides' values were calculated beforehand in the DFT code, with the same PAW files. A threshold shift is the vacuum step of a blank, which is the same stack with a layer of HfO₂, less this stack's.", "check_against_measurements": "This method missed its check: for six elements, differences between mean shifts were 0.32 V off, where 0.25 was allowed and predicting no change gives 0.44. That supports a large change's direction, and not its size. The other quantities are unchecked. No measured shift was compared for Bi. No measured shift was compared for Rb.", "limits": "There is no silicon channel, gate metal or fixed charge, and the layer was put at the interface by hand. The potentials have no explicit long-range electrostatics. PET-MAD's energies favour large dipoles more than r²SCAN's do, so it probably exaggerates differences between layers. The slab's free faces can set its gap. The melt's height is fixed by an assumed volume for each oxide, which the added thickness mostly repeats.", "note": "This is one small glass. Its step scatters from glass to glass by 0.6 to 1.2 V, depending on the layer, so only the mean of many is a prediction. A state's shares are as the DFT code divides it among the atoms, and another division would give other shares.", "zero_of_the_shifts": "The blank only adds HfO₂ to HfO₂, which should shift nothing, yet its vacuum step lies 0.26 ± 0.05 V from that of the stack with no layer, for an unknown cause. So the zero of these shifts is unsure by about that much, and those from the blank were mostly more negative than the measured ones.", "threshold_shift_of_all_cells_V": {"mean": -1.422, "standard_error": 0.084, "cells": 125, "mean_from_the_stack_with_no_layer": -1.171}, "r2SCAN": {"vacuum_step_hafnia_less_silica_eV": 1.058, "slab_gap_eV": 3.156, "highest_filled_state_shares": {"O": 0.96, "Si": 0.0, "Hf": 0.04, "Rb": 0.0, "Bi": 0.0}, "lowest_empty_state_shares": {"O": 0.69, "Si": 0.26, "Hf": 0.0, "Rb": 0.02, "Bi": 0.03}, "threshold_shift_V": -2.473, "largest_force_left_eV_per_angstrom": 0.109, "dopants": {"Bi": {"effective_coordination_number": 4.09, "oxygen_bond_angstrom": 2.254, "share_of_its_oxygens_on_Si": 0.5, "share_of_its_oxygens_on_Hf": 0.43}, "Rb": {"effective_coordination_number": 6.91, "oxygen_bond_angstrom": 3.024, "share_of_its_oxygens_on_Si": 0.86, "share_of_its_oxygens_on_Hf": 0.25}}, "Si_O_Si_bridges": 42, "oxygens_on_one_Si": 12, "O_O_bonds": 0}, "structure_from_the_learned_potentials": {"cell_angstrom": [10.5, 10.5, 29.0], "elements": "O O O O O Si Si O Si Si Si O Si Si O O O Si O Si Si O O Si Si Si O O O O O Si O O O O O O O O Si O O O Si O O O O O O O O Si O O O Si Si O Si Si Si O Si O Si O O O O O Hf O O O Hf O Hf O O O O O O O Hf O O O Hf Hf O O O O Hf O O O O O O Hf Hf O Hf O Hf O O Hf O O Hf Hf O O Hf O Hf O Hf O Hf O Hf O O Hf O Hf O O Hf O O O O O O O Hf Hf Rb Rb Bi O Bi O O Bi Bi Rb O O Rb O O O", "tags": "1010110000001111001011010011000100110011101000010101110010110100101101102112222212121122122122212121111111122221112221122112111222121212212112111111111111111111", "positions_angstrom": [[10.285, 7.246, 10.549], [6.463, 9.793, 5.1], [3.212, 9.255, 13.35], [7.145, 3.904, 5.481], [5.353, 9.777, 14.956], [9.389, 0.723, 8.874], [5.062, 9.721, 5.938], [4.737, 3.018, 6.024], [2.286, 0.317, 6.018], [1.471, 7.931, 7.287], [6.609, 5.971, 8.373], [3.157, 4.156, 7.754], [1.479, 5.232, 13.656], [0.381, 5.736, 10.716], [1.41, 8.263, 8.913], [2.917, 6.005, 13.566], [5.326, 6.929, 7.999], [5.747, 4.28, 6.216], [1.097, 0.361, 13.674], [3.699, 2.698, 7.214], [0.501, 8.706, 10.2], [4.886, 3.474, 10.769], [3.79, 0.089, 5.382], [4.347, 6.136, 14.396], [8.681, 3.822, 6.049], [6.807, 9.943, 8.368], [10.011, 9.947, 9.717], [4.366, 0.842, 10.742], [4.597, 8.189, 5.828], [6.177, 4.528, 7.767], [0.676, 4.201, 8.393], [4.109, 2.273, 10.005], [8.748, 3.639, 7.669], [8.982, 10.395, 5.161], [1.886, 5.491, 10.026], [6.736, 5.791, 9.957], [1.889, 9.407, 6.73], [8.011, 6.479, 7.653], [9.76, 2.157, 9.608], [7.776, 0.72, 8.759], [2.145, 4.183, 9.044], [4.516, 2.015, 8.433], [7.448, 4.34, 12.983], [9.978, 0.842, 7.377], [9.97, 1.032, 5.761], [5.452, 10.163, 7.477], [8.366, 7.775, 5.338], [2.549, 2.868, 9.935], [2.732, 6.909, 7.035], [0.429, 5.722, 14.814], [0.962, 0.732, 5.154], [1.253, 9.1, 11.588], [6.766, 2.702, 14.983], [1.579, 9.388, 13.247], [9.45, 2.54, 5.402], [2.49, 1.681, 6.891], [5.571, 9.562, 12.299], [7.912, 9.303, 5.679], [5.84, 0.138, 11.108], [6.252, 9.566, 9.856], [9.066, 6.73, 6.393], [4.799, 9.045, 13.658], [4.341, 6.862, 6.689], [4.889, 5.607, 5.784], [6.767, 4.254, 14.5], [9.337, 5.275, 5.711], [9.774, 3.65, 8.931], [6.882, 1.298, 11.436], [0.046, 7.358, 6.723], [0.864, 8.328, 14.25], [9.674, 4.703, 10.213], [7.828, 9.237, 7.313], [9.496, 9.426, 22.36], [4.336, 4.304, 18.28], [1.771, 5.766, 16.914], [0.109, 0.676, 22.08], [6.828, 7.675, 23.451], [5.676, 2.426, 23.89], [4.237, 2.424, 22.37], [2.868, 9.417, 23.832], [9.043, 7.513, 15.872], [0.424, 5.926, 23.896], [10.075, 7.219, 18.032], [5.677, 5.929, 23.89], [4.485, 7.939, 18.088], [9.427, 2.164, 20.266], [6.828, 4.176, 23.456], [2.867, 5.92, 23.844], [1.402, 9.407, 19.989], [0.11, 4.174, 22.083], [9.494, 2.426, 22.363], [2.928, 9.193, 18.721], [2.831, 0.674, 21.885], [5.357, 4.174, 22.074], [2.868, 2.416, 23.849], [4.311, 2.649, 20.227], [9.495, 5.926, 22.359], [9.982, 0.806, 18.078], [0.425, 2.423, 23.9], [10.004, 5.844, 20.284], [1.12, 2.997, 19.44], [10.138, 2.444, 15.639], [9.874, 4.471, 17.513], [0.915, 3.978, 16.115], [8.336, 6.117, 17.291], [7.716, 4.75, 18.903], [0.388, 7.639, 19.769], [5.358, 7.672, 22.065], [4.239, 5.922, 22.37], [2.834, 7.662, 21.884], [8.115, 2.429, 23.828], [5.763, 7.891, 19.735], [7.088, 7.406, 18.107], [1.703, 3.73, 14.162], [1.576, 7.671, 23.469], [1.575, 4.171, 23.476], [8.084, 4.176, 21.871], [4.186, 6.394, 15.948], [3.541, 6.142, 17.819], [8.084, 0.68, 21.871], [6.825, 0.676, 23.453], [7.132, 0.228, 17.704], [0.535, 0.772, 19.735], [8.116, 9.426, 23.821], [0.596, 7.401, 16.14], [2.219, 7.128, 19.151], [7.828, 0.513, 19.711], [2.832, 4.163, 21.892], [0.426, 9.423, 23.897], [4.241, 9.422, 22.362], [6.804, 9.476, 20.174], [1.577, 0.672, 23.471], [4.243, 9.209, 20.234], [0.112, 7.676, 22.075], [5.822, 3.982, 19.789], [5.677, 9.426, 23.883], [8.116, 5.93, 23.823], [2.479, 0.744, 18.649], [8.086, 7.674, 21.868], [2.385, 2.907, 16.805], [1.747, 8.801, 16.998], [5.355, 0.676, 22.068], [9.603, 4.067, 19.469], [2.922, 2.704, 18.751], [4.27, 7.246, 10.74], [9.571, 2.003, 12.81], [0.35, 0.407, 15.931], [7.494, 5.182, 15.638], [8.078, 2.044, 16.626], [5.12, 5.964, 20.166], [9.532, 9.707, 20.206], [7.162, 9.159, 16.292], [6.965, 3.654, 10.97], [3.931, 1.95, 14.447], [5.22, 4.774, 14.2], [8.693, 0.21, 15.509], [8.613, 6.997, 13.205], [5.096, 7.408, 13.658], [0.633, 5.418, 12.27], [6.854, 2.281, 19.528]]}, "structure_after_r2SCAN": {"cell_angstrom": [10.5, 10.5, 29.0], "elements": "O O O O O Si Si O Si Si Si O Si Si O O O Si O Si Si O O Si Si Si O O O O O Si O O O O O O O O Si O O O Si O O O O O O O O Si O O O Si Si O Si Si Si O Si O Si O O O O O Hf O O O Hf O Hf O O O O O O O Hf O O O Hf Hf O O O O Hf O O O O O O Hf Hf O Hf O Hf O O Hf O O Hf Hf O O Hf O Hf O Hf O Hf O Hf O O Hf O Hf O O Hf O O O O O O O Hf Hf Rb Rb Bi O Bi O O Bi Bi Rb O O Rb O O O", "tags": "1010110000001111001011010011000100110011101000010101110010110100101101102112222212121122122122212121111111122221112221122112111222121212212112111111111111111111", "positions_angstrom": [[10.131, 7.246, 10.266], [6.463, 9.793, 5.1], [2.984, 9.22, 13.182], [7.145, 3.904, 5.481], [5.016, 9.898, 14.826], [9.335, 0.739, 8.846], [5.062, 9.721, 5.938], [4.737, 3.018, 6.024], [2.286, 0.317, 6.018], [1.471, 7.931, 7.287], [6.609, 5.971, 8.373], [3.157, 4.156, 7.754], [1.214, 5.326, 13.522], [0.278, 5.788, 10.572], [1.411, 8.295, 8.88], [2.643, 6.108, 13.47], [5.326, 6.929, 7.999], [5.747, 4.28, 6.216], [0.931, 0.383, 13.487], [3.699, 2.698, 7.214], [0.39, 8.698, 10.089], [4.819, 3.474, 10.727], [3.79, 0.089, 5.382], [4.081, 6.135, 14.282], [8.681, 3.822, 6.049], [6.807, 9.943, 8.368], [9.889, 9.918, 9.619], [4.284, 0.808, 10.693], [4.597, 8.189, 5.828], [6.177, 4.528, 7.767], [0.676, 4.201, 8.393], [4.059, 2.253, 9.994], [8.748, 3.639, 7.669], [8.982, 10.395, 5.161], [1.838, 5.516, 9.981], [6.72, 5.792, 9.95], [1.889, 9.407, 6.73], [8.011, 6.479, 7.653], [9.755, 2.145, 9.587], [7.725, 0.77, 8.697], [2.139, 4.189, 9.044], [4.516, 2.015, 8.433], [7.231, 4.367, 12.778], [9.978, 0.842, 7.377], [9.97, 1.032, 5.761], [5.452, 10.163, 7.477], [8.366, 7.775, 5.338], [2.502, 2.85, 9.907], [2.732, 6.909, 7.035], [0.06, 5.76, 14.592], [0.962, 0.732, 5.154], [1.079, 9.064, 11.475], [6.363, 2.684, 14.65], [1.348, 9.39, 13.122], [9.45, 2.54, 5.402], [2.49, 1.681, 6.891], [5.416, 9.503, 12.224], [7.912, 9.303, 5.679], [5.752, 0.102, 11.083], [6.257, 9.546, 9.84], [9.066, 6.73, 6.393], [4.544, 9.064, 13.561], [4.341, 6.862, 6.689], [4.889, 5.607, 5.784], [6.424, 4.246, 14.231], [9.337, 5.275, 5.711], [9.774, 3.633, 8.915], [6.791, 1.266, 11.382], [0.046, 7.358, 6.723], [0.566, 8.322, 14.041], [9.599, 4.703, 10.138], [7.828, 9.237, 7.313], [8.887, 9.478, 22.017], [3.861, 4.219, 17.95], [1.403, 5.809, 16.681], [-0.5, 0.728, 21.738], [6.218, 7.728, 23.108], [5.067, 2.478, 23.548], [3.628, 2.476, 22.028], [2.259, 9.47, 23.49], [8.632, 7.457, 15.557], [-0.185, 5.979, 23.553], [9.58, 7.309, 17.76], [5.068, 5.982, 23.548], [3.977, 8.027, 17.765], [8.868, 2.201, 19.924], [6.219, 4.229, 23.113], [2.258, 5.973, 23.501], [0.889, 9.468, 19.717], [-0.5, 4.226, 21.741], [8.884, 2.478, 22.02], [2.406, 9.231, 18.43], [2.222, 0.727, 21.542], [4.748, 4.226, 21.732], [2.259, 2.469, 23.506], [3.781, 2.664, 19.93], [8.886, 5.978, 22.016], [9.556, 0.855, 17.783], [-0.185, 2.476, 23.557], [9.437, 5.924, 19.96], [0.608, 3.042, 19.16], [9.696, 2.571, 15.348], [9.446, 4.564, 17.265], [0.48, 4.048, 15.89], [7.871, 6.152, 17.043], [7.222, 4.769, 18.599], [-0.131, 7.719, 19.508], [4.749, 7.724, 21.722], [3.63, 5.974, 22.027], [2.225, 7.714, 21.542], [7.506, 2.482, 23.485], [5.248, 7.974, 19.413], [6.6, 7.455, 17.798], [1.396, 3.8, 13.947], [0.967, 7.724, 23.127], [0.966, 4.223, 23.133], [7.475, 4.228, 21.528], [3.947, 6.217, 15.845], [3.154, 6.152, 17.685], [7.475, 0.732, 21.528], [6.216, 0.729, 23.111], [6.716, 0.301, 17.357], [0.041, 0.814, 19.495], [7.506, 9.479, 23.478], [0.156, 7.427, 15.925], [1.699, 7.217, 18.838], [7.314, 0.578, 19.367], [2.223, 4.216, 21.549], [-0.184, 9.476, 23.555], [3.632, 9.475, 22.019], [6.27, 9.557, 19.8], [0.968, 0.724, 23.129], [3.723, 9.275, 19.915], [-0.497, 7.729, 21.733], [5.301, 3.989, 19.46], [5.068, 9.478, 23.541], [7.507, 5.982, 23.48], [1.956, 0.774, 18.366], [7.477, 7.726, 21.526], [1.866, 2.843, 16.517], [1.181, 8.965, 16.709], [4.746, 0.728, 21.726], [9.126, 4.116, 19.196], [2.406, 2.709, 18.469], [4.2, 7.141, 10.785], [9.508, 2.04, 12.658], [0.061, 0.547, 15.811], [7.097, 5.141, 15.399], [7.688, 2.098, 16.304], [4.446, 6.028, 19.685], [9.0, 9.748, 19.871], [6.856, 9.222, 15.996], [6.898, 3.605, 10.851], [3.532, 1.982, 14.274], [4.916, 4.804, 13.846], [8.41, 0.254, 15.254], [8.326, 7.043, 12.907], [4.867, 7.445, 13.649], [0.436, 5.594, 12.127], [6.291, 2.311, 19.17]]}, "run_times": ["melt and quench of 2 cells with the learned potential PET-MAD, 64 runs (160 atoms): 1,852 to 6,949 s each on 4 vCPUs (AMD EPYC, Intel Xeon).", "r²SCAN relaxation, 125 runs (160 atoms): 99 to 931 s each on 16 vCPUs (AMD EPYC, Intel Xeon).", "HSE06 single point, 3 runs (160 atoms): 389 to 431 s each on 16 vCPUs (AMD EPYC)."]}